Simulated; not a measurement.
{"material": "amorphous SiO₂/largely crystalline HfO₂ with an oxide layer of 75% Be and 25% Li", "family": "dipole layers between amorphous silica and largely crystalline hafnia", "design": {"dopant": "Li", "codopant": "Be", "share": 75}, "added_cations_1e14_per_cm2": {"Be": 5.44, "Li": 1.81}, "method": "Learned potentials made this structure. NEP89 quenched the two films, and PET-MAD relaxed them, and then, with every mass set to 25 u, melted the middle of the stack at 5000 K, held it at 3200 K for 4.5 ps, cooled it to 1400 K in 9 ps and then to 100 K, and relaxed it. r²SCAN at 500 eV (PAW, Γ point, dipole correction) then relaxed it for up to 12 steps, towards 0.12 eV/Å. Atoms tagged 0 stayed where the potentials put them, and those tagged 2 moved as one body. The undoped stacks' and crystalline oxides' values were calculated beforehand in the DFT code, with the same PAW files. A threshold shift is the vacuum step of a blank, which is the same stack with a layer of HfO₂, less this stack's.", "check_against_measurements": "This method missed its check: for six elements, differences between mean shifts were 0.32 V off, where 0.25 was allowed and predicting no change gives 0.44. That supports a large change's direction, and not its size. The other quantities are unchecked. No measured shift was compared for Be. No measured shift was compared for Li.", "limits": "There is no silicon channel, gate metal or fixed charge, and the layer was put at the interface by hand. The potentials have no explicit long-range electrostatics. PET-MAD's energies favour large dipoles more than r²SCAN's do, so it probably exaggerates differences between layers. The slab's free faces can set its gap. The melt's height is fixed by an assumed volume for each oxide, which the added thickness mostly repeats.", "note": "This is one small glass. Its step scatters from glass to glass by 0.6 to 1.2 V, depending on the layer, so only the mean of many is a prediction. A state's shares are as the DFT code divides it among the atoms, and another division would give other shares.", "zero_of_the_shifts": "The blank only adds HfO₂ to HfO₂, which should shift nothing, yet its vacuum step lies 0.26 ± 0.05 V from that of the stack with no layer, for an unknown cause. So the zero of these shifts is unsure by about that much, and those from the blank were mostly more negative than the measured ones. This layer's mean shift is negative from the blank and positive from the stack with no layer, so the calculation doesn't show which way it moves a threshold.", "threshold_shift_of_all_cells_V": {"mean": -0.21, "standard_error": 0.079, "cells": 128, "mean_from_the_stack_with_no_layer": 0.055}, "r2SCAN": {"vacuum_step_hafnia_less_silica_eV": -1.017, "slab_gap_eV": 4.21, "highest_filled_state_shares": {"Si": 0.0, "O": 0.94, "Hf": 0.05, "Be": 0.0, "Li": 0.0}, "lowest_empty_state_shares": {"Si": 0.01, "O": 0.38, "Hf": 0.61, "Be": 0.01, "Li": 0.0}, "threshold_shift_V": -0.511, "largest_force_left_eV_per_angstrom": 0.089, "dopants": {"Be": {"effective_coordination_number": 2.97, "oxygen_bond_angstrom": 1.551, "share_of_its_oxygens_on_Si": 0.53, "share_of_its_oxygens_on_Hf": 0.65}, "Li": {"effective_coordination_number": 3.51, "oxygen_bond_angstrom": 1.942, "share_of_its_oxygens_on_Si": 0.57, "share_of_its_oxygens_on_Hf": 0.57}}, "Si_O_Si_bridges": 43, "oxygens_on_one_Si": 11, "O_O_bonds": 0}, "structure_from_the_learned_potentials": {"cell_angstrom": [10.5, 10.5, 28.0], "elements": "Si O O O O O O O O O Si O Si O O Si Si Si O O O O Si O O O O O Si O O Si O O O Si Si O O O O O O O O Si O Si O O Si Si Si O Si Si Si Si O O Si O O Si O O O Si O O Si O O O Hf Hf Hf O O Hf Hf O O O O Hf O O O Hf O O Hf O O O Hf O O Hf Hf Hf O Hf O O O O Hf O Hf O O O Hf Hf O O O O Hf O Hf O Hf O O O O Hf O O O O O O O Hf O O O O Hf Hf Be O O Be Li O Be O O Be Li O O Be Be", "tags": "101111111000101100001001001001001111110001001000101111111000110011000111211211111111222211121212121221211221222221112122212122121222112111211222111111111111111", "positions_angstrom": [[6.29, 3.984, 11.816], [1.604, 3.578, 8.882], [9.062, 1.675, 9.801], [9.978, 4.0, 10.365], [6.935, 4.877, 12.975], [8.141, 9.886, 10.324], [9.553, 0.088, 12.683], [5.334, 4.837, 10.844], [5.25, 9.38, 10.863], [5.848, 6.997, 9.244], [1.526, 3.075, 7.348], [8.261, 9.441, 5.617], [8.874, 2.888, 10.87], [1.726, 1.472, 7.283], [0.228, 6.539, 11.465], [1.91, 6.48, 11.123], [8.939, 3.014, 6.263], [4.393, 4.19, 7.29], [9.164, 0.213, 7.74], [5.529, 4.785, 6.232], [4.111, 1.197, 10.758], [5.599, 0.946, 6.446], [9.341, 0.075, 6.123], [6.143, 6.255, 18.715], [7.541, 5.536, 7.802], [2.897, 3.779, 6.685], [1.929, 3.495, 16.391], [0.413, 10.182, 5.861], [8.28, 0.438, 9.061], [2.363, 7.148, 12.649], [4.138, 5.215, 8.523], [7.196, 8.347, 6.249], [2.052, 4.893, 10.961], [8.897, 8.101, 12.062], [10.496, 8.849, 10.163], [9.466, 6.05, 15.791], [1.5, 8.796, 9.551], [5.335, 2.813, 12.495], [1.435, 9.415, 8.101], [3.192, 10.084, 6.213], [8.231, 4.339, 5.56], [9.329, 0.772, 16.274], [5.116, 2.912, 7.986], [6.744, 0.899, 8.776], [8.587, 6.832, 9.827], [7.1, 5.345, 6.242], [7.702, 2.66, 7.287], [7.386, 6.855, 8.745], [2.663, 9.604, 10.341], [7.171, 6.848, 5.562], [1.073, 3.741, 10.407], [4.762, 5.925, 9.836], [1.664, 2.695, 13.156], [7.356, 3.43, 10.734], [4.148, 10.22, 10.032], [9.696, 7.556, 10.756], [8.477, 9.698, 11.944], [1.708, 10.411, 6.844], [7.702, 8.119, 7.779], [9.097, 1.572, 5.472], [4.343, 1.533, 12.35], [4.95, 8.027, 13.072], [4.488, 10.1, 8.442], [6.295, 1.896, 7.584], [1.782, 7.215, 9.629], [9.077, 2.606, 12.423], [5.653, 8.899, 6.267], [4.717, 10.113, 6.832], [10.487, 3.394, 6.774], [1.284, 2.584, 11.564], [5.548, 9.386, 12.472], [3.771, 6.754, 10.843], [4.677, 5.92, 22.528], [0.912, 2.6, 18.627], [5.208, 9.573, 17.246], [6.116, 9.423, 21.002], [7.781, 0.95, 18.372], [3.0, 6.121, 15.497], [0.872, 5.45, 18.814], [3.473, 4.31, 15.175], [2.51, 7.9, 18.356], [9.18, 7.282, 16.861], [4.04, 7.973, 16.889], [1.072, 9.476, 18.811], [2.236, 5.922, 22.477], [0.866, 2.422, 20.996], [9.928, 9.422, 22.528], [5.001, 0.673, 20.71], [6.571, 7.869, 16.654], [2.538, 0.689, 18.41], [0.049, 6.523, 14.679], [10.25, 7.672, 20.714], [10.232, 9.364, 16.914], [5.002, 7.671, 20.715], [0.482, 2.087, 14.153], [10.252, 4.173, 20.712], [7.71, 7.658, 18.466], [2.236, 2.422, 22.47], [3.372, 6.062, 18.453], [8.782, 4.17, 22.105], [6.119, 2.422, 21.006], [9.614, 4.441, 18.671], [9.928, 5.921, 22.528], [4.994, 6.181, 17.1], [6.366, 2.148, 18.885], [5.002, 4.17, 20.714], [2.277, 0.669, 20.514], [3.753, 0.384, 16.581], [0.867, 5.923, 21.002], [2.236, 9.425, 22.475], [3.529, 4.169, 22.102], [7.487, 2.424, 22.484], [7.53, 4.167, 20.521], [6.802, 0.324, 16.619], [2.56, 4.108, 18.354], [1.835, 7.505, 14.694], [7.529, 0.677, 20.521], [3.692, 9.557, 18.752], [7.528, 7.671, 20.52], [4.677, 9.421, 22.526], [3.53, 0.67, 22.1], [3.493, 2.355, 18.749], [6.116, 5.92, 21.004], [5.456, 5.261, 15.209], [3.531, 7.67, 22.104], [7.486, 9.425, 22.475], [1.274, 0.574, 16.692], [2.279, 4.173, 20.516], [8.87, 9.477, 18.334], [8.781, 7.671, 22.104], [9.93, 2.42, 22.525], [10.25, 0.671, 20.71], [2.121, 9.414, 14.731], [2.178, 4.133, 13.673], [4.677, 2.419, 22.528], [1.256, 7.953, 16.737], [9.73, 4.611, 16.512], [0.154, 2.335, 16.55], [7.487, 5.923, 22.477], [6.368, 9.417, 18.882], [9.0, 2.563, 17.979], [2.279, 7.671, 20.52], [0.866, 9.422, 21.0], [8.782, 0.671, 22.105], [3.89, 7.352, 12.268], [8.019, 6.26, 14.967], [8.641, 9.122, 15.408], [2.506, 10.495, 15.701], [9.276, 6.49, 13.127], [8.703, 6.025, 18.998], [9.822, 1.507, 13.1], [7.095, 9.668, 12.782], [4.278, 4.195, 17.107], [6.723, 5.429, 14.354], [5.051, 2.672, 17.826], [4.863, 0.208, 13.109], [3.029, 1.803, 13.285], [7.86, 7.812, 15.711], [8.073, 10.485, 15.764]]}, "structure_after_r2SCAN": {"cell_angstrom": [10.5, 10.5, 28.0], "elements": "Si O O O O O O O O O Si O Si O O Si Si Si O O O O Si O O O O O Si O O Si O O O Si Si O O O O O O O O Si O Si O O Si Si Si O Si Si Si Si O O Si O O Si O O O Si O O Si O O O Hf Hf Hf O O Hf Hf O O O O Hf O O O Hf O O Hf O O O Hf O O Hf Hf Hf O Hf O O O O Hf O Hf O O O Hf Hf O O O O Hf O Hf O Hf O O O O Hf O O O O O O O Hf O O O O Hf Hf Be O O Be Li O Be O O Be Li O O Be Be", "tags": "101111111000101100001001001001001111110001001000101111111000110011000111211211111111222211121212121221211221222221112122212122121222112111211222111111111111111", "positions_angstrom": [[6.383, 3.943, 11.641], [1.604, 3.578, 8.882], [9.146, 1.632, 9.765], [9.987, 4.002, 10.349], [7.163, 4.872, 12.665], [8.116, 9.869, 10.301], [9.536, 0.041, 12.622], [5.326, 4.765, 10.767], [5.22, 9.418, 10.847], [5.848, 6.997, 9.244], [1.526, 3.075, 7.348], [8.261, 9.441, 5.617], [8.897, 2.859, 10.789], [1.726, 1.472, 7.283], [0.219, 6.506, 11.368], [1.902, 6.469, 11.045], [8.939, 3.014, 6.263], [4.393, 4.19, 7.29], [9.164, 0.213, 7.74], [5.529, 4.785, 6.232], [4.099, 1.253, 10.733], [5.599, 0.946, 6.446], [9.341, 0.075, 6.123], [6.155, 6.094, 18.288], [7.541, 5.536, 7.802], [2.897, 3.779, 6.685], [2.001, 3.272, 16.048], [0.413, 10.182, 5.861], [8.28, 0.438, 9.061], [2.357, 7.165, 12.504], [4.138, 5.215, 8.523], [7.196, 8.347, 6.249], [2.07, 4.885, 10.908], [8.853, 8.061, 12.019], [10.499, 8.856, 10.17], [9.573, 5.899, 15.5], [1.499, 8.823, 9.556], [5.487, 2.795, 12.434], [1.435, 9.415, 8.101], [3.192, 10.084, 6.213], [8.231, 4.339, 5.56], [9.362, 0.597, 15.943], [5.116, 2.912, 7.986], [6.744, 0.899, 8.776], [8.595, 6.815, 9.799], [7.1, 5.345, 6.242], [7.702, 2.66, 7.287], [7.386, 6.855, 8.745], [2.639, 9.662, 10.345], [7.171, 6.848, 5.562], [1.079, 3.739, 10.38], [4.781, 5.91, 9.812], [1.629, 2.752, 13.043], [7.373, 3.335, 10.525], [4.124, 10.26, 10.018], [9.687, 7.556, 10.722], [8.442, 9.653, 11.916], [1.708, 10.411, 6.844], [7.702, 8.119, 7.779], [9.097, 1.572, 5.472], [4.399, 1.601, 12.303], [4.905, 8.058, 13.042], [4.488, 10.1, 8.442], [6.295, 1.896, 7.584], [1.813, 7.248, 9.584], [9.05, 2.572, 12.346], [5.653, 8.899, 6.267], [4.717, 10.113, 6.832], [10.487, 3.394, 6.774], [1.32, 2.519, 11.461], [5.504, 9.418, 12.453], [3.804, 6.741, 10.79], [4.715, 5.732, 22.126], [0.974, 2.395, 18.276], [5.251, 9.404, 16.835], [6.154, 9.235, 20.599], [7.82, 0.76, 17.964], [3.176, 5.894, 15.183], [0.9, 5.254, 18.436], [3.55, 4.048, 14.804], [2.594, 7.742, 18.008], [9.245, 7.13, 16.552], [4.048, 7.829, 16.46], [1.128, 9.313, 18.439], [2.273, 5.734, 22.074], [0.903, 2.234, 20.594], [9.965, 9.233, 22.126], [5.039, 0.484, 20.308], [6.608, 7.699, 16.235], [2.605, 0.543, 18.04], [0.151, 6.396, 14.407], [10.288, 7.484, 20.311], [10.274, 9.199, 16.584], [5.04, 7.482, 20.312], [0.504, 1.988, 13.974], [10.289, 3.984, 20.31], [7.727, 7.471, 18.074], [2.273, 2.234, 22.067], [3.418, 5.888, 18.039], [8.819, 3.982, 21.703], [6.156, 2.233, 20.604], [9.621, 4.261, 18.315], [9.965, 5.733, 22.125], [5.019, 6.013, 16.642], [6.406, 1.952, 18.476], [5.039, 3.982, 20.311], [2.315, 0.481, 20.112], [3.815, 0.262, 16.214], [0.904, 5.734, 20.6], [2.273, 9.237, 22.072], [3.567, 3.981, 21.7], [7.524, 2.236, 22.082], [7.567, 3.979, 20.119], [6.847, 0.129, 16.203], [2.618, 3.941, 17.973], [1.955, 7.342, 14.549], [7.567, 0.489, 20.119], [3.761, 9.396, 18.367], [7.566, 7.483, 20.118], [4.714, 9.232, 22.123], [3.567, 0.482, 21.697], [3.563, 2.199, 18.391], [6.153, 5.732, 20.601], [5.572, 5.041, 14.829], [3.568, 7.482, 21.701], [7.524, 9.237, 22.072], [1.324, 0.407, 16.345], [2.317, 3.985, 20.113], [8.908, 9.313, 17.985], [8.818, 7.483, 21.702], [9.967, 2.232, 22.123], [10.288, 0.483, 20.308], [2.168, 9.267, 14.45], [1.948, 4.234, 13.528], [4.714, 2.231, 22.126], [1.283, 7.744, 16.462], [9.808, 4.437, 16.175], [0.199, 2.159, 16.246], [7.524, 5.734, 22.074], [6.399, 9.228, 18.476], [9.04, 2.382, 17.646], [2.316, 7.483, 20.117], [0.904, 9.234, 20.598], [8.819, 0.483, 21.702], [3.88, 7.385, 12.18], [8.127, 6.101, 14.678], [8.716, 8.935, 15.052], [2.547, 10.37, 15.378], [9.321, 6.289, 12.918], [8.707, 5.836, 18.621], [9.818, 1.457, 12.983], [7.055, 9.696, 12.755], [4.335, 3.999, 16.704], [6.868, 5.29, 14.074], [5.092, 2.462, 17.404], [4.798, 0.246, 13.074], [3.165, 2.11, 13.294], [7.929, 7.645, 15.354], [8.133, 10.294, 15.378]]}, "run_times": ["melt and quench of 2 cells with the learned potential PET-MAD, 64 runs (159 atoms): 2,230 to 5,603 s each on 4 vCPUs (AMD EPYC, Intel Xeon).", "r²SCAN relaxation, 128 runs (159 atoms): 107 to 1,411 s each on 16 vCPUs (AMD EPYC, Intel Xeon).", "HSE06 single point, 4 runs (159 atoms): 487 to 757 s each on 16 vCPUs (AMD EPYC, Intel Xeon)."]}